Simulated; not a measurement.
{"formula": "PbS", "space_group": "Pnma", "property": "band gap under pressure", "method": {"name": "r²SCAN+rVV10, from cells of slightly less and more volume with the shape and atoms relaxed, at 0 K", "program": "dft", "known_error": "In our tests of r²SCAN on nine mostly stiff crystals without moments, the gap's dE/d ln V was on average 1.0 eV from the measured one and its dE/dP 7 meV per GPa, though a soft crystal's error per GPa can be many times that."}, "notes": ["The slopes leave out spin–orbit coupling, which can change them.", "The remaining notes are on the crystal's structure and ground state.", "Without spin–orbit coupling, the gap in r²SCAN+rVV10 of a compound of Pb, Bi or Po can be far wider than the real one, as it is in PbTe and Bi₂Te₃.", "With spin–orbit coupling a gap in r²SCAN+rVV10 is usually too narrow, so it needn't be nearer the real one than the gap without."], "caution": "Some of these results are doubtful; see the notes after them.", "values": {"gap_slope_with_pressure_meV_per_GPa": null, "gap_slope_with_log_volume_eV": null, "least_direct_gap_slope_with_log_volume_eV": null, "hydrostatic_bulk_modulus_GPa": null}, "structure": {"cell": {"a": 11.773, "b": 4.202, "c": 4.236}, "sites": [["Pb", "4c", 0.1253, 0.25, 0.1369], ["S", "4c", 0.3566, 0.25, 0.0792]], "relaxed_in": "r²SCAN+rVV10", "starting_structure": "a calculated one from the Materials Project"}, "ground_state": {"method": "r²SCAN+rVV10", "program": "dft", "energy_above_hull_meV_per_atom": 14, "band_gap_eV": 1.43, "band_gap_with_spin_orbit_eV": 1.04, "magnetic_order": "none"}, "notes_on_the_results": {"notes": ["Under pressure the cell has a strain that costs next to nothing, so no slope is given.", "A small strain leads to a lower energy, so the structure may be unstable, and these results are for it with its symmetry kept.", "The remaining notes are on the crystal's structure and ground state.", "Started from a learned potential's guess instead, DFT relaxes the crystal into another form, with space group Fm-3m and 26.22 Å³ per atom, which is 14 meV per atom lower.", "The crystal lies 14 meV per atom above another structure of this formula, a measured one (COD 9013402) in space group Fm-3m."]}, "run_times": {"this_property": ["r²SCAN+rVV10 relaxation in a fixed cell, 4 runs (8 atoms, 196 k-points): from 5 s (1 step) to 2.1 min (14 steps) on 16 vCPUs (AMD EPYC), summing to 3.3 min."]}}